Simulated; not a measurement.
{"formula": "WPdB", "space_group": "Cmcm", "property": "orbital make-up of the electronic states", "method": {"name": "r²SCAN, with Löwdin's projections of the states", "program": "our DFT code", "known_error": "In our tests on 61 crystals, our DFT code and VASP agreed within 0.05 eV on a centre and 1 point on a share nine times in ten, but another choice of orbitals often changes a share by 10 to 60% of itself, and typically moves a centre by 0.1 eV, or by 0.3 for an early metal's d and 0.7 for a metal's p."}, "notes": ["Our DFT code projects the states on free atoms' orbitals, made orthogonal by Löwdin's method, and our own script averages over energy, so counts and shares are approximate.", "A shell's centre is the mean energy of the middle 80% of its filled states, over all its element's atoms, and its marks are the means around their 10% and 90% points. Its count includes its share of the bonds, so a formally empty shell has one too.", "Energies are from the Fermi level, and states are counted down to −12 eV, or −17 for W 5d and B 2p. A shell may have gaps between its marks, so its centre is a mean and needn't be a level. Weight in a distant band can pull a mark far out, and the centre too.", "Densities of states are of both spins, and are converged to about 5%, except beside narrow peaks and in dips. Those at the Fermi level are averaged over about 0.1 eV, so beside a steep edge they take in its tail.", "The rest of the states lies in shells that aren't named, such as most elements' outer s, or in no orbital, as between the atoms. Most metals' empty p shells aren't projected on, so their neighbours' counts and shares take in part of that weight.", "These states are calculated without spin–orbit coupling, which would split W 5d."], "values": {"filled_shells": {"W 5d": {"electrons_per_atom": 4.8, "centre_eV": -3.91, "lower_mark_eV": -8.0, "upper_mark_eV": -0.8}, "Pd 4d": {"electrons_per_atom": 9.2, "centre_eV": -3.65, "lower_mark_eV": -5.7, "upper_mark_eV": -1.5}, "B 2p": {"electrons_per_atom": 2.6, "centre_eV": -6.13, "lower_mark_eV": -10.3, "upper_mark_eV": -2.4}}, "states_at_the_fermi_level_per_eV_per_atom": 0.38, "mean_states_per_eV_per_atom_in_ranges_from_the_fermi_level": {"−1.5 to 0 eV": 0.47, "−0.3 to 0 eV": 0.28, "0 to 0.3 eV": 0.45, "0 to 1.5 eV": 0.54}, "shares_at_the_fermi_level_percent": {"W 5d": 63, "Pd 4d": 23, "B 2p": 6, "the rest": 8}, "states_at_the_fermi_level_per_eV_per_atom_of_its_element": {"W 5d": 0.71, "Pd 4d": 0.26, "B 2p": 0.072}}, "structure": {"cell": {"a": 3.296, "b": 13.862, "c": 3.111}, "sites": [["W", "4c", 0, 0.0835, 0.25], ["Pd", "4c", 0, 0.3034, 0.25], ["B", "4c", 0, 0.4673, 0.25]], "relaxed_in": "r²SCAN", "starting_structure": "a calculated one, made by putting other elements into a structure from the Materials Project or the Crystallography Open Database and relaxing it with the learned potential PET-OMat"}, "ground_state": {"method": "r²SCAN", "program": "our DFT code", "energy_above_hull_meV_per_atom": 68, "magnetic_order": "none"}, "notes_on_the_results": {"notes": ["Within 1.5 eV of the Fermi level the density of states, per eV and atom and averaged over about 0.1 eV, is highest (0.95) at the lower end of that range. Within 1.5 eV of the Fermi level it is lowest (0.25) at −0.25 eV."]}, "run_times": {"this_property": ["Our DFT code, r²SCAN single point with density of states (6 atoms, 11×11×11 k-mesh, 8,400-point k-mesh for the density of states): 22 s on 16 vCPUs (AMD EPYC)."]}}